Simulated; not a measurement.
{"material": "YSi on AlN(000-1)", "family": "contacts to nitride semiconductors", "design": {"semiconductor": "AlN", "face": "(000-1)", "contact": "YSi"}, "name": "YSi on AlN(000-1)", "semiconductor": "AlN", "semiconductor_face": "(000-1)", "contact": "YSi", "contact_structure": "CrB type", "contact_space_group": "Cmcm", "spin": "none, so any magnetic order is left out", "terminating_element": null, "segregated_element": null, "method": "Periodic cells of alternating semiconductor and contact, each with two interfaces and its own orientation of the contact, which takes the strain. The learned potential PET-MAD chose each cell's endings and arrangement. Our DFT code then relaxed all but the semiconductor's middle in r²SCAN (PAW, 480 eV). A barrier joins r²SCAN's Fermi level to the bulk's HSE06 band edges through the electrostatic potential in that middle, with spin–orbit coupling in the valence edge. It is the named face's, and the interface energy is the mean of that face's and the opposite one's. The interface energy is against the bulk semiconductor and the strained contact, whose strain energy is the learned potential's, at the chemical potentials given, which are in the middle of any range that is left free, and against the pure element for any added atoms. That with no reservoir has each cell at the potentials that favour it least, of those that the two crystals allow. A relaxation has settled once its forces are under 0.12 eV/Å and the next step promises under 0.03 eV, or once they are under 0.35 eV/Å and two steps have gained under 0.03 eV.", "check_against_measurements": {"summary": "This method failed its comparison with measurements on such contacts. Against published electron barriers of 13 contacts on GaN and AlN, it was 1.16 eV off (root mean square), though studies of n-type and p-type layers differ by more than that among themselves. Within one study, the difference between two contacts was 1.00 eV off, which is worse than the 0.42 eV of predicting none. AlGaN₂, BN, most compounds and interface energies are unchecked. That comparison came before the search was made to favour stoichiometric faces, and a rerun of most of its cases was still worse than predicting none. The calculated gaps of GaN and AlN are 3.15 and 5.61 eV, against a measured 3.43 (Liu et al., MRS Proceedings) and 6.02 (Physical Review B 82, 075208, 2010). So these values are this method's, and aren't known to be a real contact's.", "properties": {}}, "notes": ["on this polar face the barrier is rough, as the potential's slope in the semiconductor's middle is followed in a straight line to the face", "every interface is clean and at 0 K; the search lets the outer 3 to 4 Å of each crystal mix, which for a reactive metal can take up most or all of the contact, as that may be only 11 Å thick", "the search is short and can miss the lowest arrangement, and the barriers have no image lowering or band bending", "the k-mesh is shifted to leave out the zone's centre, so states at a band's very edge aren't sampled; a negative barrier means that the Fermi level lies in the band, and its size is rough", "VASP supplied the band edges' small steps from the k-mesh to the true extrema, and the spin–orbit shift", "in choosing the cells, any more or less N than a stoichiometric face has was priced at whichever end of the semiconductor's range of chemical potentials favours it least", "the search could add or remove outer atoms, so the element that meets the contact needn't be the one that usually ends this face"], "electron_barrier_eV": 2.68, "hole_barrier_eV": 2.93, "hse06_band_gap_eV": 5.61, "interface_energy_J_per_m2": 1.96, "interface_energy_with_no_reservoir_J_per_m2": 2.19, "values_are": "means over the cells", "cells_without_a_result": 0, "barrier_standard_error_eV": 0.14, "barrier_standard_error_is": "from the 0.27 eV by which such a contact's cells usually scatter", "chemical_potentials_against_the_elements_eV": {"Al": -1.63, "N": -1.63, "Y": -0.92, "Si": -0.92}, "cells": [{"contact_face": "(001)", "contact_strains_percent": [1.9, -3.4], "area_angstrom2": 66.8, "formula": "Al72N72Si22Y24", "electron_barrier_eV": 2.77, "hole_barrier_eV": 2.84, "interface_energy_J_per_m2": 2.02, "rough_electron_barrier_at_the_opposite_face_eV": 1.79, "k_mesh": [4, 4, 1], "largest_force_eV_per_angstrom": 0.093, "relaxation_settled": true, "thickest_mixed_layer_angstrom": 0.0, "contact_atoms": 46, "contact_atoms_over_3.6_angstrom_from_the_semiconductors": 36, "structure_from_the_learned_potential": {"lattice_angstrom": [[6.212, 5.38, 0.0], [-6.212, 5.38, 0.0], [1.02, -4.368, 38.386]], "species": ["Si", "Si", "Y", "Y", "Y", "Si", "Y", "Y", "Y", "Si", "Si", "Si", "Al", "Al", "Al", "Al", "Al", "Al", "Al", "Al", "N", "N", "N", "N", "N", "N", "N", "N", "Al", "Al", "Al", "Al", "Al", "Al", "Al", "Al", "N", "N", "N", "N", "N", "N", "N", "N", "Al", "Al", "Al", "Al", "Al", "Al", "Al", "Al", "N", "N", "N", "N", "N", "N", "N", "N", "Al", "Al", "Al", "Al", "Al", "Al", "Al", "Al", "N", "N", "N", "N", "N", "N", "N", "N", "Al", "Al", "Al", "Al", "Al", "Al", "Al", "Al", "N", "N", "N", "N", "N", "N", "N", "N", "Al", "Al", "Al", "Al", "Al", "Al", "Al", "Al", "N", "N", "N", "N", "N", "N", "N", "N", "Al", "Al", "Al", "Al", "Al", "Al", "Al", "Al", "N", "N", "N", "N", "N", "N", "N", "N", "Al", "Al", "Al", "Al", "Al", "Al", "Al", "Al", "N", "N", "N", "N", "N", "N", "N", "N", "Al", "Al", "Al", "Al", "Al", "Al", "Al", "Al", "N", "N", "N", "N", "N", "N", "N", "N", "Y", "Y", "Y", "Si", "Si", "Y", "Si", "Si", "Y", "Y", "Y", "Y", "Y", "Si", "Si", "Si", "Y", "Y", "Y", "Si", "Si", "Si", "Y", "Y", "Y", "Si", "Si", "Si", "Y", "Y", "Y", "Si", "Si", "Si"], "cartesian_positions_angstrom": [[-2.047, 8.327, -14.638], [2.069, 8.324, -14.636], [4.175, 6.015, -14.55], [-4.156, 6.017, -14.552], [0.011, 5.987, -14.542], [0.006, 2.983, -14.54], [2.194, 3.769, -12.792], [-2.179, 3.774, -12.796], [0.01, 9.038, -12.764], [-2.052, 6.814, -12.603], [2.066, 6.81, -12.597], [0.006, 1.676, -12.386], [-1.624, 8.01, -10.317], [1.63, 8.009, -10.314], [0.001, 5.366, -10.238], [-3.063, 5.441, -10.259], [3.066, 5.444, -10.256], [0.002, 0.075, -10.218], [1.441, 2.616, -10.163], [-1.437, 2.617, -10.162], [0.002, 8.961, -9.914], [-3.031, 3.594, -9.79], [3.035, 3.594, -9.793], [-1.521, 6.28, -9.603], [1.524, 6.279, -9.601], [-4.626, 6.234, -9.595], [4.63, 6.235, -9.595], [0.003, 3.615, -9.538], [0.0, 8.964, -7.812], [3.086, 3.593, -7.774], [-3.085, 3.594, -7.774], [-1.54, 6.277, -7.711], [1.541, 6.277, -7.709], [-4.642, 6.259, -7.694], [4.644, 6.259, -7.693], [0.001, 3.604, -7.657], [-1.554, 8.095, -7.23], [1.556, 8.096, -7.23], [0.002, 10.735, -7.199], [3.09, 5.363, -7.172], [-3.088, 5.364, -7.172], [-1.563, 2.682, -7.171], [1.565, 2.682, -7.171], [0.001, 5.394, -7.127], [-3.099, 5.373, -5.253], [-1.552, 8.08, -5.276], [-1.559, 2.687, -5.248], [0.001, 5.389, -5.231], [1.554, 8.08, -5.276], [0.001, -0.013, -5.264], [1.562, 2.687, -5.249], [3.102, 5.373, -5.253], [-4.66, 6.269, -4.702], [3.109, 3.583, -4.691], [-3.108, 3.583, -4.691], [-1.557, 6.288, -4.696], [0.0, 8.96, -4.7], [4.661, 6.269, -4.702], [0.0, 3.583, -4.695], [1.558, 6.288, -4.696], [-4.659, 6.276, -2.781], [3.106, 3.586, -2.781], [-3.106, 3.586, -2.781], [-1.553, 6.276, -2.781], [0.0, 8.966, -2.781], [4.659, 6.276, -2.781], [0.0, 3.586, -2.781], [1.553, 6.276, -2.781], [-3.106, 5.38, -2.193], [-1.553, 8.069, -2.193], [-1.553, 2.69, -2.193], [0.0, 5.38, -2.193], [1.553, 8.069, -2.193], [0.0, 0.0, -2.193], [1.553, 2.69, -2.193], [3.106, 5.38, -2.193], [-3.106, 5.38, -0.294], [-1.553, 8.069, -0.294], [-1.553, 2.69, -0.294], [0.0, 5.38, -0.294], [1.553, 8.069, -0.294], [0.0, 0.0, -0.294], [1.553, 2.69, -0.294], [3.106, 5.38, -0.294], [-4.659, 6.276, 0.294], [3.106, 3.586, 0.294], [-3.106, 3.586, 0.294], [-1.553, 6.276, 0.294], [0.0, 8.966, 0.294], [4.659, 6.276, 0.294], [0.0, 3.586, 0.294], [1.553, 6.276, 0.294], [-4.659, 6.276, 2.193], [3.106, 3.586, 2.193], [-3.106, 3.586, 2.193], [-1.553, 6.276, 2.193], [0.0, 8.966, 2.193], [4.659, 6.276, 2.193], [0.0, 3.586, 2.193], [1.553, 6.276, 2.193], [-3.106, 5.38, 2.781], [-1.553, 8.069, 2.781], [-1.553, 2.69, 2.781], [0.0, 5.38, 2.781], [1.553, 8.069, 2.781], [0.0, 0.0, 2.781], [1.553, 2.69, 2.781], [3.106, 5.38, 2.781], [-3.105, 5.377, 4.678], [-1.548, 8.062, 4.675], [-1.554, 2.692, 4.679], [0.001, 5.381, 4.675], [1.556, 8.071, 4.679], [0.001, 0.001, 4.675], [1.55, 2.683, 4.675], [3.107, 5.391, 4.665], [-4.658, 6.266, 5.291], [3.106, 3.596, 5.24], [-3.106, 3.588, 5.289], [-1.554, 6.266, 5.291], [0.001, 8.968, 5.274], [4.659, 6.276, 5.288], [-0.001, 3.589, 5.274], [1.553, 6.276, 5.288], [3.106, 3.608, 7.097], [0.001, 8.979, 7.157], [-0.001, 3.599, 7.158], [4.668, 6.283, 7.18], [1.544, 6.282, 7.18], [-3.106, 3.595, 7.185], [-1.559, 6.244, 7.191], [-4.652, 6.244, 7.191], [-1.578, 8.076, 7.698], [1.578, 2.696, 7.699], [1.547, 8.077, 7.775], [-1.547, 2.698, 7.775], [3.107, 5.378, 7.794], [6.197, 5.374, 7.814], [0.015, 5.374, 7.815], [-3.105, 5.365, 7.842], [-1.588, 8.072, 9.523], [1.59, 2.693, 9.525], [1.524, 8.123, 9.652], [-1.524, 2.744, 9.652], [3.108, 5.412, 9.665], [-0.037, 10.72, 9.733], [0.04, 5.342, 9.734], [-3.105, 5.359, 9.804], [-1.525, 6.307, 10.269], [-4.688, 6.307, 10.269], [-0.076, 8.902, 10.277], [0.074, 3.522, 10.279], [3.105, 3.595, 10.302], [-3.107, 3.533, 10.378], [1.563, 6.343, 10.376], [4.651, 6.344, 10.377], [0.632, 2.04, 12.013], [3.104, 7.15, 11.994], [-0.638, 7.422, 12.013], [3.106, 3.925, 12.163], [-3.108, 7.707, 13.981], [-3.109, 4.728, 14.074], [1.126, 7.865, 14.18], [-1.129, 2.488, 14.182], [1.046, 4.741, 14.158], [5.158, 4.74, 14.156], [1.019, 1.641, 16.003], [-1.024, 7.021, 16.004], [3.103, 7.008, 16.104], [1.057, 9.385, 16.058], [-1.065, 4.006, 16.062], [3.103, 3.938, 15.994], [1.04, 4.685, 17.977], [5.168, 4.685, 17.975], [-3.11, 4.71, 17.998], [1.032, 7.771, 18.008], [-1.039, 2.391, 18.006], [-3.108, 7.745, 17.976], [1.035, 1.631, 19.92], [-1.04, 7.012, 19.921], [3.099, 7.01, 19.931], [1.026, 9.334, 19.932], [-1.039, 3.947, 19.928], [3.105, 3.944, 19.917], [1.035, 4.7, 21.855], [5.173, 4.698, 21.868], [-3.114, 4.699, 21.87], [1.028, 7.754, 21.868], [-1.042, 2.365, 21.858], [-3.105, 7.744, 21.857]]}, "structure_relaxed_in_r2scan": {"lattice_angstrom": [[6.212, 5.38, 0.0], [-6.212, 5.38, 0.0], [1.023, -4.44, 38.349]], "species": ["Si", "Si", "Y", "Y", "Y", "Si", "Y", "Y", "Y", "Si", "Si", "Si", "Al", "Al", "Al", "Al", "Al", "Al", "Al", "Al", "N", "N", "N", "N", "N", "N", "N", "N", "Al", "Al", "Al", "Al", "Al", "Al", "Al", "Al", "N", "N", "N", "N", "N", "N", "N", "N", "Al", "Al", "Al", "Al", "Al", "Al", "Al", "Al", "N", "N", "N", "N", "N", "N", "N", "N", "Al", "Al", "Al", "Al", "Al", "Al", "Al", "Al", "N", "N", "N", "N", "N", "N", "N", "N", "Al", "Al", "Al", "Al", "Al", "Al", "Al", "Al", "N", "N", "N", "N", "N", "N", "N", "N", "Al", "Al", "Al", "Al", "Al", "Al", "Al", "Al", "N", "N", "N", "N", "N", "N", "N", "N", "Al", "Al", "Al", "Al", "Al", "Al", "Al", "Al", "N", "N", "N", "N", "N", "N", "N", "N", "Al", "Al", "Al", "Al", "Al", "Al", "Al", "Al", "N", "N", "N", "N", "N", "N", "N", "N", "Al", "Al", "Al", "Al", "Al", "Al", "Al", "Al", "N", "N", "N", "N", "N", "N", "N", "N", "Y", "Y", "Y", "Si", "Si", "Y", "Si", "Si", "Y", "Y", "Y", "Y", "Y", "Si", "Si", "Si", "Y", "Y", "Y", "Si", "Si", "Si", "Y", "Y", "Y", "Si", "Si", "Si", "Y", "Y", "Y", "Si", "Si", "Si"], "cartesian_positions_angstrom": [[-2.041, 8.414, -14.592], [2.063, 8.411, -14.591], [4.165, 6.092, -14.494], [-4.145, 6.093, -14.491], [0.01, 6.07, -14.465], [0.01, 3.07, -14.512], [2.165, 3.82, -12.773], [-2.148, 3.82, -12.778], [0.009, 9.114, -12.735], [-2.059, 6.921, -12.613], [2.077, 6.923, -12.609], [0.008, 1.687, -12.39], [-1.637, 8.015, -10.341], [1.639, 8.013, -10.339], [-0.004, 5.361, -10.334], [-3.105, 5.434, -10.302], [3.107, 5.438, -10.299], [-0.001, 0.082, -10.255], [1.444, 2.606, -10.188], [-1.444, 2.607, -10.187], [0.001, 8.96, -9.878], [-3.032, 3.586, -9.753], [3.032, 3.588, -9.758], [-1.539, 6.27, -9.633], [1.536, 6.267, -9.636], [-4.641, 6.236, -9.578], [4.642, 6.238, -9.575], [0.0, 3.605, -9.557], [0.0, 8.964, -7.85], [3.082, 3.593, -7.798], [-3.082, 3.592, -7.796], [-1.544, 6.273, -7.755], [1.542, 6.272, -7.756], [-4.647, 6.259, -7.705], [4.647, 6.259, -7.703], [0.0, 3.602, -7.69], [-1.555, 8.091, -7.226], [1.554, 8.09, -7.226], [0.0, 10.731, -7.178], [3.088, 5.366, -7.162], [-3.089, 5.366, -7.162], [-1.56, 2.684, -7.154], [1.561, 2.684, -7.156], [-0.0, 5.395, -7.134], [-3.099, 5.373, -5.264], [-1.552, 8.078, -5.294], [-1.559, 2.689, -5.257], [-0.0, 5.39, -5.251], [1.552, 8.077, -5.294], [0.0, -0.016, -5.27], [1.559, 2.689, -5.257], [3.099, 5.373, -5.264], [-4.66, 6.27, -4.688], [3.111, 3.584, -4.681], [-3.111, 3.584, -4.681], [-1.557, 6.288, -4.684], [0.0, 8.957, -4.689], [4.66, 6.27, -4.688], [0.0, 3.587, -4.681], [1.556, 6.287, -4.684], [-4.659, 6.276, -2.781], [3.106, 3.586, -2.781], [-3.106, 3.586, -2.781], [-1.553, 6.276, -2.781], [0.0, 8.966, -2.781], [4.659, 6.276, -2.781], [0.0, 3.586, -2.781], [1.553, 6.276, -2.781], [-3.106, 5.38, -2.193], [-1.553, 8.069, -2.193], [-1.553, 2.69, -2.193], [0.0, 5.38, -2.193], [1.553, 8.069, -2.193], [0.0, 0.0, -2.193], [1.553, 2.69, -2.193], [3.106, 5.38, -2.193], [-3.106, 5.38, -0.294], [-1.553, 8.069, -0.294], [-1.553, 2.69, -0.294], [0.0, 5.38, -0.294], [1.553, 8.069, -0.294], [0.0, 0.0, -0.294], [1.553, 2.69, -0.294], [3.106, 5.38, -0.294], [-4.659, 6.276, 0.294], [3.106, 3.586, 0.294], [-3.106, 3.586, 0.294], [-1.553, 6.276, 0.294], [0.0, 8.966, 0.294], [4.659, 6.276, 0.294], [0.0, 3.586, 0.294], [1.553, 6.276, 0.294], [-4.659, 6.276, 2.193], [3.106, 3.586, 2.193], [-3.106, 3.586, 2.193], [-1.553, 6.276, 2.193], [0.0, 8.966, 2.193], [4.659, 6.276, 2.193], [0.0, 3.586, 2.193], [1.553, 6.276, 2.193], [-3.106, 5.38, 2.781], [-1.553, 8.069, 2.781], [-1.553, 2.69, 2.781], [0.0, 5.38, 2.781], [1.553, 8.069, 2.781], [0.0, 0.0, 2.781], [1.553, 2.69, 2.781], [3.106, 5.38, 2.781], [-3.106, 5.378, 4.687], [-1.549, 8.062, 4.685], [-1.555, 2.693, 4.689], [0.0, 5.381, 4.685], [1.555, 8.073, 4.689], [0.0, 0.002, 4.685], [1.549, 2.683, 4.685], [3.106, 5.392, 4.674], [-4.659, 6.268, 5.28], [3.106, 3.597, 5.23], [-3.106, 3.589, 5.276], [-1.554, 6.267, 5.279], [-0.0, 8.969, 5.263], [4.658, 6.278, 5.275], [-0.0, 3.589, 5.263], [1.554, 6.278, 5.275], [3.106, 3.607, 7.102], [0.0, 8.979, 7.166], [0.0, 3.6, 7.165], [4.668, 6.286, 7.183], [1.543, 6.285, 7.183], [-3.107, 3.598, 7.19], [-1.56, 6.247, 7.198], [-4.652, 6.246, 7.198], [-1.579, 8.076, 7.681], [1.578, 2.695, 7.681], [1.546, 8.078, 7.749], [-1.547, 2.7, 7.748], [3.106, 5.379, 7.766], [6.197, 5.377, 7.786], [0.014, 5.377, 7.787], [-3.105, 5.368, 7.816], [-1.583, 8.073, 9.526], [1.584, 2.694, 9.526], [1.522, 8.123, 9.652], [-1.524, 2.744, 9.651], [3.106, 5.417, 9.655], [-0.041, 10.724, 9.733], [0.04, 5.346, 9.734], [-3.106, 5.358, 9.811], [-1.523, 6.305, 10.236], [-4.69, 6.305, 10.237], [-0.076, 8.91, 10.238], [0.075, 3.53, 10.238], [3.106, 3.595, 10.28], [-3.106, 3.533, 10.335], [1.566, 6.343, 10.328], [4.646, 6.344, 10.327], [0.669, 2.042, 12.038], [3.104, 7.134, 12.016], [-0.677, 7.422, 12.043], [3.106, 3.961, 12.134], [-3.109, 7.647, 13.924], [-3.102, 4.71, 14.107], [1.107, 7.859, 14.159], [-1.109, 2.475, 14.159], [1.038, 4.732, 14.166], [5.166, 4.736, 14.169], [1.028, 1.645, 15.989], [-1.032, 7.02, 15.988], [3.104, 7.015, 16.081], [1.058, 9.376, 16.07], [-1.06, 3.99, 16.073], [3.104, 3.983, 15.993], [1.041, 4.66, 17.966], [5.169, 4.656, 17.959], [-3.109, 4.68, 17.987], [1.031, 7.724, 18.006], [-1.038, 2.338, 18.008], [-3.104, 7.701, 17.965], [1.038, 1.63, 19.909], [-1.039, 7.013, 19.929], [3.101, 7.015, 19.943], [1.031, 9.306, 19.93], [-1.042, 3.921, 19.929], [3.111, 3.916, 19.919], [1.035, 4.695, 21.847], [5.179, 4.689, 21.879], [-3.114, 4.691, 21.883], [1.032, 7.742, 21.875], [-1.035, 2.356, 21.855], [-3.109, 7.737, 21.852]]}}, {"contact_face": "(111)", "contact_strains_percent": [-1.0, -6.2], "area_angstrom2": 58.5, "formula": "Al63N63Si17Y20", "electron_barrier_eV": 2.64, "hole_barrier_eV": 2.97, "interface_energy_J_per_m2": 1.95, "rough_electron_barrier_at_the_opposite_face_eV": 1.88, "k_mesh": [6, 4, 1], "largest_force_eV_per_angstrom": 0.114, "relaxation_settled": true, "thickest_mixed_layer_angstrom": 0.0, "contact_atoms": 37, "contact_atoms_over_3.6_angstrom_from_the_semiconductors": 24, "structure_from_the_learned_potential": {"lattice_angstrom": [[4.659, 2.69, 0.0], [-7.765, 8.069, 0.0], [0.232, -0.907, 36.497]], "species": ["Y", "Y", "Si", "Si", "Si", "Y", "Y", "Y", "Y", "Si", "Si", "Si", "Al", "Al", "Al", "Al", "Al", "Al", "Al", "N", "N", "N", "N", "N", "N", "N", "Al", "Al", "Al", "Al", "Al", "Al", "Al", "N", "N", "N", "N", "N", "N", "N", "Al", "Al", "Al", "Al", "Al", "Al", "Al", "N", "N", "N", "N", "N", "N", "N", "Al", "Al", "Al", "Al", "Al", "Al", "Al", "N", "N", "N", "N", "N", "N", "N", "Al", "Al", "Al", "Al", "Al", "Al", "Al", "N", "N", "N", "N", "N", "N", "N", "Al", "Al", "Al", "Al", "Al", "Al", "Al", "N", "N", "N", "N", "N", "N", "N", "Al", "Al", "Al", "Al", "Al", "Al", "Al", "N", "N", "N", "N", "N", "N", "N", "Al", "Al", "Al", "Al", "Al", "Al", "Al", "N", "N", "N", "N", "N", "N", "N", "Al", "Al", "Al", "Al", "Al", "Al", "Al", "N", "N", "N", "N", "N", "N", "N", "Y", "Y", "Y", "Y", "Si", "Si", "Si", "Y", "Y", "Y", "Y", "Si", "Si", "Si", "Si", "Y", "Y", "Y", "Y", "Si", "Si", "Si", "Si", "Y", "Y"], "cartesian_positions_angstrom": [[-0.341, 0.876, -15.487], [-1.887, 6.249, -15.395], [-1.727, 3.425, -15.326], [-3.341, 8.748, -15.343], [-4.093, 7.253, -13.418], [2.328, 1.686, -13.425], [-3.857, 4.352, -13.255], [-2.124, 9.219, -12.843], [-0.435, 3.83, -12.779], [2.215, 4.489, -13.011], [-0.262, 0.955, -12.585], [-1.863, 6.357, -12.33], [1.532, 2.698, -10.366], [-4.654, 8.053, -10.309], [-0.038, 5.456, -10.248], [-0.03, 0.06, -10.233], [-1.63, 2.619, -10.206], [-3.015, 5.408, -10.18], [-1.494, 7.95, -10.152], [-3.064, 8.961, -9.803], [-0.054, 3.592, -9.804], [-4.629, 6.273, -9.698], [1.577, 0.905, -9.694], [-3.119, 3.6, -9.66], [3.048, 3.558, -9.619], [-1.522, 6.252, -9.45], [-0.008, 3.586, -7.779], [-3.095, 8.971, -7.773], [1.562, 0.906, -7.765], [-4.649, 6.283, -7.733], [-3.115, 3.587, -7.718], [3.085, 3.577, -7.722], [-1.544, 6.266, -7.606], [-4.643, 8.08, -7.21], [-7.759, 8.066, -7.214], [-1.55, 2.693, -7.198], [1.528, 2.686, -7.19], [-1.552, 8.096, -7.172], [0.022, 5.35, -7.148], [-3.125, 5.37, -7.142], [-4.655, 8.076, -5.27], [-3.115, 5.375, -5.236], [-1.554, 8.086, -5.249], [-1.547, 2.69, -5.266], [0.013, 5.364, -5.24], [0.002, -0.001, -5.275], [1.545, 2.686, -5.267], [1.553, 0.893, -4.704], [-4.661, 6.287, -4.689], [-3.11, 8.971, -4.695], [-3.1, 3.581, -4.686], [-1.55, 6.279, -4.706], [3.104, 3.583, -4.709], [-0.001, 3.577, -4.684], [1.553, 0.897, -2.781], [-4.659, 6.276, -2.781], [-3.106, 8.966, -2.781], [-3.106, 3.586, -2.781], [-1.553, 6.276, -2.781], [3.106, 3.586, -2.781], [0.0, 3.586, -2.781], [-4.659, 8.069, -2.193], [-3.106, 5.38, -2.193], [-1.553, 8.069, -2.193], [-1.553, 2.69, -2.193], [0.0, 5.38, -2.193], [0.0, 0.0, -2.193], [1.553, 2.69, -2.193], [-4.659, 8.069, -0.294], [-3.106, 5.38, -0.294], [-1.553, 8.069, -0.294], [-1.553, 2.69, -0.294], [0.0, 5.38, -0.294], [0.0, 0.0, -0.294], [1.553, 2.69, -0.294], [1.553, 0.897, 0.294], [-4.659, 6.276, 0.294], [-3.106, 8.966, 0.294], [-3.106, 3.586, 0.294], [-1.553, 6.276, 0.294], [3.106, 3.586, 0.294], [0.0, 3.586, 0.294], [1.553, 0.897, 2.193], [-4.659, 6.276, 2.193], [-3.106, 8.966, 2.193], [-3.106, 3.586, 2.193], [-1.553, 6.276, 2.193], [3.106, 3.586, 2.193], [0.0, 3.586, 2.193], [-4.659, 8.069, 2.781], [-3.106, 5.38, 2.781], [-1.553, 8.069, 2.781], [-1.553, 2.69, 2.781], [0.0, 5.38, 2.781], [0.0, 0.0, 2.781], [1.553, 2.69, 2.781], [-4.66, 8.062, 4.668], [-3.103, 5.384, 4.688], [-1.55, 8.062, 4.671], [-1.55, 2.698, 4.667], [0.004, 5.386, 4.681], [-0.001, -0.005, 4.674], [1.548, 2.692, 4.658], [1.556, 0.902, 5.266], [-4.668, 6.274, 5.292], [-3.105, 8.951, 5.268], [-3.097, 3.586, 5.291], [-1.548, 6.278, 5.305], [3.095, 3.591, 5.255], [0.005, 3.59, 5.285], [3.082, 3.597, 7.121], [1.561, 0.904, 7.14], [-3.107, 8.924, 7.146], [-3.084, 3.589, 7.18], [0.017, 3.599, 7.17], [-4.685, 6.272, 7.187], [-1.549, 6.288, 7.208], [4.637, 2.68, 7.651], [-3.121, 5.382, 7.769], [-4.674, 8.074, 7.787], [0.024, 5.386, 7.799], [-1.511, 2.676, 7.789], [1.557, 2.689, 7.806], [-1.568, 8.076, 7.85], [4.577, 2.665, 9.454], [-3.136, 5.4, 9.635], [0.091, 5.465, 9.681], [-1.451, 2.665, 9.668], [-4.716, 8.091, 9.68], [1.537, 2.632, 9.702], [-1.579, 8.067, 9.802], [-1.573, 6.231, 10.287], [-6.343, 8.895, 10.27], [-2.954, 3.591, 10.287], [-4.665, 6.314, 10.358], [-3.175, 9.013, 10.346], [3.116, 3.541, 10.38], [0.073, 3.667, 10.432], [-1.552, 4.654, 11.988], [-7.516, 7.908, 12.041], [1.726, 4.192, 12.279], [-4.182, 6.858, 12.54], [0.409, 6.645, 13.041], [-6.249, 7.795, 14.571], [-0.172, 5.053, 14.671], [-1.546, 7.636, 14.888], [-0.042, 2.193, 14.88], [-2.845, 4.46, 15.502], [-4.373, 9.86, 15.374], [1.915, 4.27, 15.605], [-4.234, 7.006, 15.634], [1.231, 2.81, 17.434], [-4.973, 5.503, 17.457], [-6.38, 8.026, 17.558], [-0.179, 5.338, 17.648], [-1.478, 2.212, 18.241], [-3.028, 7.59, 18.239], [3.347, 2.055, 18.369], [-2.885, 4.742, 18.464], [-5.183, 8.647, 20.16], [1.045, 5.955, 20.269], [-5.045, 5.78, 20.414], [1.222, 3.118, 20.448]]}, "structure_relaxed_in_r2scan": {"lattice_angstrom": [[4.659, 2.69, 0.0], [-7.765, 8.069, 0.0], [0.054, -0.695, 36.51]], "species": ["Y", "Y", "Si", "Si", "Si", "Y", "Y", "Y", "Y", "Si", "Si", "Si", "Al", "Al", "Al", "Al", "Al", "Al", "Al", "N", "N", "N", "N", "N", "N", "N", "Al", "Al", "Al", "Al", "Al", "Al", "Al", "N", "N", "N", "N", "N", "N", "N", "Al", "Al", "Al", "Al", "Al", "Al", "Al", "N", "N", "N", "N", "N", "N", "N", "Al", "Al", "Al", "Al", "Al", "Al", "Al", "N", "N", "N", "N", "N", "N", "N", "Al", "Al", "Al", "Al", "Al", "Al", "Al", "N", "N", "N", "N", "N", "N", "N", "Al", "Al", "Al", "Al", "Al", "Al", "Al", "N", "N", "N", "N", "N", "N", "N", "Al", "Al", "Al", "Al", "Al", "Al", "Al", "N", "N", "N", "N", "N", "N", "N", "Al", "Al", "Al", "Al", "Al", "Al", "Al", "N", "N", "N", "N", "N", "N", "N", "Al", "Al", "Al", "Al", "Al", "Al", "Al", "N", "N", "N", "N", "N", "N", "N", "Y", "Y", "Y", "Y", "Si", "Si", "Si", "Y", "Y", "Y", "Y", "Si", "Si", "Si", "Si", "Y", "Y", "Y", "Y", "Si", "Si", "Si", "Si", "Y", "Y"], "cartesian_positions_angstrom": [[-0.236, 0.685, -15.468], [-1.786, 6.073, -15.401], [-1.634, 3.214, -15.227], [-3.225, 8.574, -15.328], [-3.998, 7.097, -13.436], [2.441, 1.576, -13.403], [-3.783, 4.228, -13.225], [-2.064, 9.172, -12.852], [-0.331, 3.788, -12.71], [2.325, 4.44, -13.232], [-0.169, 0.938, -12.585], [-1.866, 6.332, -12.393], [1.547, 2.64, -10.407], [-4.685, 8.077, -10.385], [-0.015, 5.463, -10.271], [-0.039, 0.053, -10.255], [-1.632, 2.612, -10.258], [-3.016, 5.418, -10.22], [-1.495, 7.956, -10.158], [-3.074, 8.951, -9.774], [-0.046, 3.584, -9.82], [-4.627, 6.283, -9.695], [1.553, 0.888, -9.643], [-3.104, 3.606, -9.65], [3.035, 3.56, -9.625], [-1.518, 6.249, -9.467], [-0.005, 3.58, -7.823], [-3.101, 8.965, -7.803], [1.556, 0.898, -7.768], [-4.645, 6.291, -7.766], [-3.108, 3.589, -7.74], [3.079, 3.576, -7.747], [-1.542, 6.264, -7.634], [-4.644, 8.078, -7.184], [-7.771, 8.059, -7.195], [-1.545, 2.694, -7.189], [1.525, 2.687, -7.176], [-1.548, 8.094, -7.168], [0.024, 5.347, -7.149], [-3.123, 5.372, -7.136], [-4.654, 8.074, -5.276], [-3.115, 5.376, -5.247], [-1.553, 8.086, -5.263], [-1.546, 2.69, -5.278], [0.013, 5.361, -5.254], [-0.001, -0.005, -5.284], [1.543, 2.688, -5.275], [1.551, 0.893, -4.691], [-4.66, 6.284, -4.676], [-3.108, 8.968, -4.68], [-3.1, 3.581, -4.678], [-1.547, 6.279, -4.694], [3.104, 3.583, -4.695], [-0.002, 3.578, -4.671], [1.553, 0.897, -2.781], [-4.659, 6.276, -2.781], [-3.106, 8.966, -2.781], [-3.106, 3.586, -2.781], [-1.553, 6.276, -2.781], [3.106, 3.586, -2.781], [0.0, 3.586, -2.781], [-4.659, 8.069, -2.193], [-3.106, 5.38, -2.193], [-1.553, 8.069, -2.193], [-1.553, 2.69, -2.193], [0.0, 5.38, -2.193], [0.0, 0.0, -2.193], [1.553, 2.69, -2.193], [-4.659, 8.069, -0.294], [-3.106, 5.38, -0.294], [-1.553, 8.069, -0.294], [-1.553, 2.69, -0.294], [0.0, 5.38, -0.294], [0.0, 0.0, -0.294], [1.553, 2.69, -0.294], [1.553, 0.897, 0.294], [-4.659, 6.276, 0.294], [-3.106, 8.966, 0.294], [-3.106, 3.586, 0.294], [-1.553, 6.276, 0.294], [3.106, 3.586, 0.294], [0.0, 3.586, 0.294], [1.553, 0.897, 2.193], [-4.659, 6.276, 2.193], [-3.106, 8.966, 2.193], [-3.106, 3.586, 2.193], [-1.553, 6.276, 2.193], [3.106, 3.586, 2.193], [0.0, 3.586, 2.193], [-4.659, 8.069, 2.781], [-3.106, 5.38, 2.781], [-1.553, 8.069, 2.781], [-1.553, 2.69, 2.781], [0.0, 5.38, 2.781], [0.0, 0.0, 2.781], [1.553, 2.69, 2.781], [-4.662, 8.062, 4.679], [-3.104, 5.384, 4.7], [-1.55, 8.061, 4.682], [-1.551, 2.698, 4.678], [0.002, 5.387, 4.692], [-0.001, -0.006, 4.686], [1.547, 2.692, 4.67], [1.555, 0.903, 5.256], [-4.668, 6.275, 5.28], [-3.106, 8.95, 5.255], [-3.098, 3.587, 5.279], [-1.549, 6.279, 5.294], [3.096, 3.591, 5.241], [0.003, 3.591, 5.272], [3.082, 3.596, 7.124], [1.561, 0.906, 7.152], [-3.105, 8.923, 7.151], [-3.084, 3.589, 7.187], [0.015, 3.599, 7.174], [-4.686, 6.275, 7.194], [-1.55, 6.29, 7.218], [4.637, 2.677, 7.628], [-3.124, 5.383, 7.744], [-4.67, 8.076, 7.766], [0.02, 5.388, 7.766], [-1.514, 2.676, 7.756], [1.558, 2.692, 7.771], [-1.566, 8.078, 7.827], [4.584, 2.655, 9.444], [-3.133, 5.397, 9.631], [0.08, 5.448, 9.671], [-1.463, 2.663, 9.66], [-4.708, 8.094, 9.685], [1.538, 2.652, 9.693], [-1.584, 8.068, 9.811], [-1.569, 6.229, 10.25], [-6.334, 8.91, 10.209], [-2.971, 3.589, 10.235], [-4.661, 6.308, 10.325], [-3.172, 9.026, 10.327], [3.118, 3.541, 10.321], [0.055, 3.659, 10.361], [-1.54, 4.629, 11.999], [-7.547, 8.055, 12.027], [1.694, 4.198, 12.337], [-4.197, 6.822, 12.551], [0.357, 6.647, 13.017], [-6.314, 7.801, 14.578], [-0.228, 5.096, 14.689], [-1.596, 7.646, 14.919], [-0.096, 2.233, 14.861], [-2.919, 4.496, 15.482], [-4.442, 9.891, 15.396], [1.87, 4.323, 15.615], [-4.285, 7.031, 15.615], [1.144, 2.845, 17.429], [-5.05, 5.531, 17.468], [-6.45, 8.066, 17.562], [-0.241, 5.374, 17.656], [-1.553, 2.241, 18.267], [-3.108, 7.625, 18.24], [3.267, 2.089, 18.41], [-2.948, 4.771, 18.469], [-5.274, 8.678, 20.176], [0.971, 5.98, 20.291], [-5.11, 5.81, 20.412], [1.136, 3.142, 20.451]]}}, {"contact_face": "(111)", "contact_strains_percent": [-0.3, -6.8], "area_angstrom2": 58.5, "formula": "Al63N63Si19Y20", "electron_barrier_eV": 2.72, "hole_barrier_eV": 2.88, "interface_energy_J_per_m2": 1.91, "rough_electron_barrier_at_the_opposite_face_eV": 1.98, "k_mesh": [6, 4, 1], "largest_force_eV_per_angstrom": 0.101, "relaxation_settled": true, "thickest_mixed_layer_angstrom": 0.0, "contact_atoms": 39, "contact_atoms_over_3.6_angstrom_from_the_semiconductors": 24, "structure_from_the_learned_potential": {"lattice_angstrom": [[4.659, 2.69, 0.0], [-7.765, 8.069, 0.0], [-4.077, 2.643, 36.641]], "species": ["Y", "Y", "Si", "Si", "Y", "Si", "Y", "Si", "Y", "Y", "Si", "Si", "Al", "Al", "Al", "Al", "Al", "Al", "Al", "N", "N", "N", "N", "N", "N", "N", "Al", "Al", "Al", "Al", "Al", "Al", "Al", "N", "N", "N", "N", "N", "N", "N", "Al", "Al", "Al", "Al", "Al", "Al", "Al", "N", "N", "N", "N", "N", "N", "N", "Al", "Al", "Al", "Al", "Al", "Al", "Al", "N", "N", "N", "N", "N", "N", "N", "Al", "Al", "Al", "Al", "Al", "Al", "Al", "N", "N", "N", "N", "N", "N", "N", "Al", "Al", "Al", "Al", "Al", "Al", "Al", "N", "N", "N", "N", "N", "N", "N", "Al", "Al", "Al", "Al", "Al", "Al", "Al", "N", "N", "N", "N", "N", "N", "N", "Al", "Al", "Al", "Al", "Al", "Al", "Al", "N", "N", "N", "N", "N", "N", "N", "Al", "Al", "Al", "Al", "Al", "Al", "Al", "N", "N", "N", "N", "N", "N", "N", "Y", "Si", "Y", "Y", "Y", "Si", "Si", "Si", "Si", "Y", "Y", "Y", "Y", "Si", "Si", "Si", "Si", "Y", "Y", "Y", "Y", "Si", "Si", "Si", "Si", "Y", "Y"], "cartesian_positions_angstrom": [[-4.042, 5.964, -15.455], [-0.144, 1.926, -15.4], [-2.055, 7.923, -15.365], [1.807, 3.931, -15.269], [-6.516, 7.492, -13.288], [0.17, 4.348, -13.29], [-2.526, 3.564, -13.274], [-3.882, 8.238, -12.923], [-1.452, 6.654, -12.845], [2.696, 2.82, -12.776], [-4.157, 5.865, -12.572], [0.014, 2.077, -12.37], [0.038, 5.331, -10.313], [-4.641, 8.107, -10.285], [-3.098, 10.748, -10.264], [-3.13, 5.414, -10.287], [-1.498, 2.621, -10.268], [-1.502, 8.205, -10.201], [1.418, 2.605, -10.075], [-1.51, 6.327, -9.854], [-3.071, 3.576, -9.786], [3.035, 3.512, -9.701], [-3.1, 8.975, -9.628], [-4.614, 6.342, -9.592], [-0.051, 3.615, -9.59], [-6.214, 8.903, -9.577], [-1.537, 6.297, -7.793], [-3.093, 3.585, -7.789], [3.09, 3.561, -7.733], [-3.111, 8.969, -7.717], [-4.639, 6.301, -7.706], [-0.022, 3.599, -7.693], [-6.21, 8.933, -7.682], [-3.07, 5.375, -7.224], [0.004, 5.41, -7.211], [-1.541, 8.068, -7.195], [-1.572, 2.672, -7.194], [1.534, 2.68, -7.175], [4.64, 2.686, -7.155], [-4.646, 8.074, -7.127], [-4.651, 8.069, -5.233], [-3.091, 5.376, -5.277], [-1.548, 8.065, -5.264], [-1.563, 2.685, -5.264], [0.001, 5.394, -5.271], [-0.006, -0.002, -5.244], [1.549, 2.688, -5.253], [1.55, 0.896, -4.687], [-4.65, 6.266, -4.701], [-3.096, 8.964, -4.684], [-3.106, 3.588, -4.699], [-1.551, 6.276, -4.697], [3.099, 3.586, -4.689], [-0.008, 3.593, -4.71], [1.553, 0.897, -2.781], [-4.659, 6.276, -2.781], [-3.106, 8.966, -2.781], [-3.106, 3.586, -2.781], [-1.553, 6.276, -2.781], [3.106, 3.586, -2.781], [0.0, 3.586, -2.781], [-4.659, 8.069, -2.193], [-3.106, 5.38, -2.193], [-1.553, 8.069, -2.193], [-1.553, 2.69, -2.193], [0.0, 5.38, -2.193], [0.0, 0.0, -2.193], [1.553, 2.69, -2.193], [-4.659, 8.069, -0.294], [-3.106, 5.38, -0.294], [-1.553, 8.069, -0.294], [-1.553, 2.69, -0.294], [0.0, 5.38, -0.294], [0.0, 0.0, -0.294], [1.553, 2.69, -0.294], [1.553, 0.897, 0.294], [-4.659, 6.276, 0.294], [-3.106, 8.966, 0.294], [-3.106, 3.586, 0.294], [-1.553, 6.276, 0.294], [3.106, 3.586, 0.294], [0.0, 3.586, 0.294], [1.553, 0.897, 2.193], [-4.659, 6.276, 2.193], [-3.106, 8.966, 2.193], [-3.106, 3.586, 2.193], [-1.553, 6.276, 2.193], [3.106, 3.586, 2.193], [0.0, 3.586, 2.193], [-4.659, 8.069, 2.781], [-3.106, 5.38, 2.781], [-1.553, 8.069, 2.781], [-1.553, 2.69, 2.781], [0.0, 5.38, 2.781], [0.0, 0.0, 2.781], [1.553, 2.69, 2.781], [-4.656, 8.067, 4.669], [-3.1, 5.376, 4.678], [-1.549, 8.07, 4.666], [-1.557, 2.69, 4.679], [0.006, 5.38, 4.681], [-0.005, 0.001, 4.676], [1.551, 2.693, 4.674], [1.555, 0.896, 5.264], [-4.657, 6.272, 5.276], [-3.102, 8.959, 5.274], [-3.105, 3.588, 5.3], [-1.549, 6.282, 5.276], [3.1, 3.588, 5.287], [-0.005, 3.584, 5.283], [1.551, 0.897, 7.139], [-3.097, 8.952, 7.154], [-1.539, 6.292, 7.158], [-4.646, 6.272, 7.158], [-0.022, 3.573, 7.174], [3.09, 3.597, 7.183], [-3.099, 3.591, 7.206], [-3.102, 10.747, 7.732], [-0.015, 5.371, 7.77], [-4.665, 8.062, 7.759], [-3.08, 5.412, 7.778], [1.535, 2.674, 7.777], [-1.534, 8.082, 7.809], [-1.559, 2.687, 7.822], [-3.14, 10.698, 9.578], [-4.647, 8.036, 9.622], [-0.0, 5.346, 9.639], [1.523, 2.705, 9.654], [-3.012, 5.421, 9.658], [-1.526, 8.14, 9.7], [-1.595, 2.694, 9.76], [-3.173, 3.643, 10.227], [3.105, 3.536, 10.238], [-6.239, 8.914, 10.238], [-3.145, 8.946, 10.292], [-0.007, 3.582, 10.35], [-4.562, 6.276, 10.396], [-1.496, 6.356, 10.425], [0.132, 7.035, 11.995], [-6.035, 8.924, 12.052], [-3.396, 7.567, 12.304], [3.657, 2.916, 12.348], [0.253, 3.523, 12.663], [-6.171, 6.819, 13.144], [-2.349, 2.735, 13.254], [0.645, 5.728, 14.843], [-3.154, 9.78, 14.865], [-5.848, 9.094, 15.027], [-2.021, 5.017, 15.072], [-1.463, 1.537, 15.705], [-5.302, 5.586, 15.598], [-3.34, 7.575, 15.803], [0.488, 3.537, 15.862], [-4.948, 7.932, 17.598], [-1.096, 3.891, 17.658], [0.877, 5.87, 17.833], [-2.972, 9.904, 17.816], [1.43, 2.389, 18.398], [-2.448, 6.426, 18.411], [-5.131, 5.71, 18.601], [-1.259, 1.682, 18.621], [-2.07, 8.766, 20.395], [1.8, 4.72, 20.399], [-0.877, 3.995, 20.685], [-4.758, 8.047, 20.593]]}, "structure_relaxed_in_r2scan": {"lattice_angstrom": [[4.659, 2.69, 0.0], [-7.765, 8.069, 0.0], [-4.134, 2.649, 36.669]], "species": ["Y", "Y", "Si", "Si", "Y", "Si", "Y", "Si", "Y", "Y", "Si", "Si", "Al", "Al", "Al", "Al", "Al", "Al", "Al", "N", "N", "N", "N", "N", "N", "N", "Al", "Al", "Al", "Al", "Al", "Al", "Al", "N", "N", "N", "N", "N", "N", "N", "Al", "Al", "Al", "Al", "Al", "Al", "Al", "N", "N", "N", "N", "N", "N", "N", "Al", "Al", "Al", "Al", "Al", "Al", "Al", "N", "N", "N", "N", "N", "N", "N", "Al", "Al", "Al", "Al", "Al", "Al", "Al", "N", "N", "N", "N", "N", "N", "N", "Al", "Al", "Al", "Al", "Al", "Al", "Al", "N", "N", "N", "N", "N", "N", "N", "Al", "Al", "Al", "Al", "Al", "Al", "Al", "N", "N", "N", "N", "N", "N", "N", "Al", "Al", "Al", "Al", "Al", "Al", "Al", "N", "N", "N", "N", "N", "N", "N", "Al", "Al", "Al", "Al", "Al", "Al", "Al", "N", "N", "N", "N", "N", "N", "N", "Y", "Si", "Y", "Y", "Y", "Si", "Si", "Si", "Si", "Y", "Y", "Y", "Y", "Si", "Si", "Si", "Si", "Y", "Y", "Y", "Y", "Si", "Si", "Si", "Si", "Y", "Y"], "cartesian_positions_angstrom": [[-4.038, 5.952, -15.461], [-0.135, 1.906, -15.414], [-2.044, 7.897, -15.375], [1.825, 3.902, -15.282], [-6.492, 7.462, -13.26], [0.202, 4.324, -13.295], [-2.507, 3.554, -13.302], [-3.861, 8.242, -12.871], [-1.402, 6.659, -12.857], [2.74, 2.833, -12.786], [-4.079, 5.846, -12.603], [0.07, 2.07, -12.416], [0.033, 5.338, -10.358], [-4.653, 8.092, -10.281], [-3.098, 10.732, -10.312], [-3.128, 5.402, -10.302], [-1.502, 2.646, -10.308], [-1.525, 8.217, -10.268], [1.409, 2.612, -10.126], [-1.516, 6.336, -9.831], [-3.076, 3.572, -9.755], [3.034, 3.527, -9.725], [-3.116, 8.97, -9.615], [-4.625, 6.32, -9.59], [-0.046, 3.621, -9.589], [-6.23, 8.917, -9.584], [-1.536, 6.302, -7.832], [-3.095, 3.584, -7.811], [3.089, 3.564, -7.777], [-3.115, 8.966, -7.734], [-4.645, 6.294, -7.726], [-0.02, 3.604, -7.717], [-6.218, 8.939, -7.707], [-3.07, 5.379, -7.212], [0.001, 5.412, -7.194], [-1.547, 8.068, -7.176], [-1.568, 2.671, -7.186], [1.537, 2.686, -7.166], [4.635, 2.689, -7.149], [-4.657, 8.072, -7.122], [-4.656, 8.069, -5.242], [-3.091, 5.378, -5.288], [-1.55, 8.065, -5.27], [-1.563, 2.685, -5.275], [-0.002, 5.395, -5.28], [-0.01, 0.0, -5.255], [1.548, 2.691, -5.263], [1.548, 0.898, -4.678], [-4.65, 6.267, -4.689], [-3.099, 8.966, -4.675], [-3.106, 3.589, -4.69], [-1.553, 6.277, -4.684], [3.098, 3.588, -4.678], [-0.008, 3.593, -4.698], [1.553, 0.897, -2.781], [-4.659, 6.276, -2.781], [-3.106, 8.966, -2.781], [-3.106, 3.586, -2.781], [-1.553, 6.276, -2.781], [3.106, 3.586, -2.781], [0.0, 3.586, -2.781], [-4.659, 8.069, -2.193], [-3.106, 5.38, -2.193], [-1.553, 8.069, -2.193], [-1.553, 2.69, -2.193], [0.0, 5.38, -2.193], [0.0, 0.0, -2.193], [1.553, 2.69, -2.193], [-4.659, 8.069, -0.294], [-3.106, 5.38, -0.294], [-1.553, 8.069, -0.294], [-1.553, 2.69, -0.294], [0.0, 5.38, -0.294], [0.0, 0.0, -0.294], [1.553, 2.69, -0.294], [1.553, 0.897, 0.294], [-4.659, 6.276, 0.294], [-3.106, 8.966, 0.294], [-3.106, 3.586, 0.294], [-1.553, 6.276, 0.294], [3.106, 3.586, 0.294], [0.0, 3.586, 0.294], [1.553, 0.897, 2.193], [-4.659, 6.276, 2.193], [-3.106, 8.966, 2.193], [-3.106, 3.586, 2.193], [-1.553, 6.276, 2.193], [3.106, 3.586, 2.193], [0.0, 3.586, 2.193], [-4.659, 8.069, 2.781], [-3.106, 5.38, 2.781], [-1.553, 8.069, 2.781], [-1.553, 2.69, 2.781], [0.0, 5.38, 2.781], [0.0, 0.0, 2.781], [1.553, 2.69, 2.781], [-4.655, 8.067, 4.678], [-3.099, 5.376, 4.687], [-1.548, 8.07, 4.674], [-1.557, 2.691, 4.69], [0.007, 5.38, 4.692], [-0.004, 0.001, 4.687], [1.552, 2.694, 4.683], [1.557, 0.896, 5.254], [-4.655, 6.274, 5.262], [-3.101, 8.96, 5.264], [-3.104, 3.589, 5.29], [-1.547, 6.284, 5.264], [3.102, 3.588, 5.277], [-0.002, 3.583, 5.272], [1.555, 0.896, 7.146], [-3.093, 8.953, 7.163], [-1.537, 6.292, 7.162], [-4.642, 6.273, 7.16], [-0.019, 3.571, 7.18], [3.093, 3.597, 7.191], [-3.097, 3.591, 7.218], [-3.1, 10.75, 7.711], [-0.012, 5.369, 7.748], [-4.662, 8.062, 7.735], [-3.08, 5.412, 7.754], [1.54, 2.674, 7.758], [-1.528, 8.083, 7.778], [-1.557, 2.686, 7.799], [-3.136, 10.703, 9.578], [-4.637, 8.037, 9.623], [-0.002, 5.349, 9.639], [1.527, 2.702, 9.661], [-3.016, 5.42, 9.659], [-1.524, 8.132, 9.698], [-1.594, 2.696, 9.768], [-3.169, 3.641, 10.186], [3.108, 3.54, 10.208], [-6.23, 8.91, 10.212], [-3.137, 8.95, 10.238], [-0.003, 3.581, 10.315], [-4.561, 6.278, 10.349], [-1.498, 6.352, 10.369], [0.119, 7.02, 12.024], [-6.028, 8.936, 12.042], [-3.422, 7.561, 12.355], [3.644, 2.936, 12.358], [0.252, 3.517, 12.67], [-6.18, 6.812, 13.118], [-2.367, 2.75, 13.228], [0.629, 5.747, 14.829], [-3.176, 9.782, 14.85], [-5.875, 9.112, 15.007], [-2.038, 5.023, 15.072], [-1.487, 1.542, 15.691], [-5.324, 5.594, 15.583], [-3.362, 7.57, 15.773], [0.474, 3.524, 15.828], [-4.972, 7.948, 17.593], [-1.113, 3.886, 17.64], [0.856, 5.861, 17.823], [-2.991, 9.901, 17.802], [1.406, 2.389, 18.399], [-2.467, 6.426, 18.4], [-5.153, 5.713, 18.59], [-1.283, 1.674, 18.613], [-2.101, 8.771, 20.389], [1.759, 4.724, 20.426], [-0.907, 3.979, 20.699], [-4.782, 8.032, 20.604]]}}, {"contact_face": "(001)", "contact_strains_percent": [-1.1, -6.7], "area_angstrom2": 41.8, "formula": "Al45N45Si13Y14", "electron_barrier_eV": 2.59, "hole_barrier_eV": 3.02, "interface_energy_J_per_m2": 1.96, "rough_electron_barrier_at_the_opposite_face_eV": 2.05, "k_mesh": [6, 4, 1], "largest_force_eV_per_angstrom": 0.08, "relaxation_settled": true, "thickest_mixed_layer_angstrom": 0.0, "contact_atoms": 27, "contact_atoms_over_3.6_angstrom_from_the_semiconductors": 20, "structure_from_the_learned_potential": {"lattice_angstrom": [[4.659, 2.69, 0.0], [-6.212, 5.38, 0.0], [-1.628, 0.799, 37.124]], "species": ["Y", "Y", "Si", "Si", "Y", "Si", "Y", "Si", "Si", "Al", "Al", "Al", "Al", "Al", "N", "N", "N", "N", "N", "Al", "Al", "Al", "Al", "Al", "N", "N", "N", "N", "N", "Al", "Al", "Al", "Al", "Al", "N", "N", "N", "N", "N", "Al", "Al", "Al", "Al", "Al", "N", "N", "N", "N", "N", "Al", "Al", "Al", "Al", "Al", "N", "N", "N", "N", "N", "Al", "Al", "Al", "Al", "Al", "N", "N", "N", "N", "N", "Al", "Al", "Al", "Al", "Al", "N", "N", "N", "N", "N", "Al", "Al", "Al", "Al", "Al", "N", "N", "N", "N", "N", "Al", "Al", "Al", "Al", "Al", "N", "N", "N", "N", "N", "Y", "Y", "Si", "Si", "Y", "Y", "Y", "Y", "Si", "Si", "Y", "Y", "Si", "Si", "Y", "Y", "Si", "Si"], "cartesian_positions_angstrom": [[-4.118, 4.341, -15.126], [-0.97, 1.583, -15.095], [1.943, 2.019, -15.061], [-1.161, 4.68, -15.078], [0.764, 3.927, -13.056], [-2.022, 3.412, -13.084], [-2.285, 6.497, -13.018], [0.8, 0.904, -12.815], [-4.084, 4.319, -12.252], [-1.594, 2.71, -10.344], [0.026, 0.037, -10.299], [1.59, 2.613, -10.242], [0.021, 5.473, -10.221], [-3.172, 5.318, -10.109], [0.014, 3.604, -9.847], [3.112, 3.609, -9.727], [-1.603, 6.286, -9.708], [1.538, 0.889, -9.56], [-3.062, 3.548, -9.54], [0.004, 3.59, -7.787], [3.112, 3.594, -7.769], [-1.57, 6.283, -7.736], [1.54, 0.898, -7.679], [-3.088, 3.568, -7.669], [-0.018, 5.369, -7.198], [1.552, 2.714, -7.201], [-1.515, 2.682, -7.179], [4.641, 2.683, -7.17], [-3.105, 5.378, -7.159], [-3.104, 5.381, -5.246], [-1.537, 2.684, -5.258], [-0.006, 5.372, -5.262], [-0.008, -0.002, -5.253], [1.552, 2.702, -5.266], [1.548, 0.903, -4.704], [-3.104, 3.578, -4.707], [-1.55, 6.275, -4.69], [3.103, 3.585, -4.689], [0.002, 3.587, -4.689], [1.553, 0.897, -2.781], [-3.106, 3.586, -2.781], [-1.553, 6.276, -2.781], [3.106, 3.586, -2.781], [0.0, 3.586, -2.781], [-3.106, 5.38, -2.193], [-1.553, 2.69, -2.193], [0.0, 5.38, -2.193], [0.0, 0.0, -2.193], [1.553, 2.69, -2.193], [-3.106, 5.38, -0.294], [-1.553, 2.69, -0.294], [0.0, 5.38, -0.294], [0.0, 0.0, -0.294], [1.553, 2.69, -0.294], [1.553, 0.897, 0.294], [-3.106, 3.586, 0.294], [-1.553, 6.276, 0.294], [3.106, 3.586, 0.294], [0.0, 3.586, 0.294], [1.553, 0.897, 2.193], [-3.106, 3.586, 2.193], [-1.553, 6.276, 2.193], [3.106, 3.586, 2.193], [0.0, 3.586, 2.193], [-3.106, 5.38, 2.781], [-1.553, 2.69, 2.781], [0.0, 5.38, 2.781], [0.0, 0.0, 2.781], [1.553, 2.69, 2.781], [-3.103, 5.381, 4.676], [-1.552, 2.687, 4.672], [-0.0, 5.385, 4.672], [0.003, -0.003, 4.669], [1.551, 2.688, 4.681], [1.551, 0.888, 5.282], [-3.104, 3.587, 5.279], [-1.552, 6.279, 5.29], [3.113, 3.58, 5.273], [-0.007, 3.595, 5.273], [-0.019, 3.602, 7.156], [3.12, 3.571, 7.158], [-3.094, 3.587, 7.162], [-4.668, 6.264, 7.168], [-1.548, 6.287, 7.181], [1.538, 2.695, 7.712], [-1.553, 2.667, 7.768], [-3.101, 5.382, 7.781], [0.012, 5.402, 7.794], [-1.548, 8.061, 7.832], [1.47, 2.735, 9.55], [-3.119, 5.382, 9.649], [-1.553, 2.594, 9.652], [0.089, 5.442, 9.674], [-6.199, 5.371, 9.757], [-0.039, 3.615, 10.251], [1.561, 0.951, 10.286], [3.045, 3.494, 10.309], [-3.008, 3.614, 10.338], [-1.564, 6.245, 10.425], [-1.378, 4.426, 11.901], [2.485, 1.997, 12.027], [0.203, 2.672, 14.04], [-2.834, 5.457, 14.19], [-5.67, 5.056, 14.252], [-2.718, 2.383, 14.307], [-0.812, 4.661, 16.134], [2.285, 2.0, 16.121], [-3.754, 4.301, 16.182], [-0.63, 1.601, 16.098], [-5.721, 5.132, 18.109], [-2.598, 2.43, 18.079], [-2.785, 5.493, 18.121], [0.325, 2.799, 18.099], [-0.799, 4.675, 20.078], [2.292, 1.998, 20.081], [-3.732, 4.299, 20.064], [-0.629, 1.643, 20.062]]}, "structure_relaxed_in_r2scan": {"lattice_angstrom": [[4.659, 2.69, 0.0], [-6.212, 5.38, 0.0], [-1.636, 0.778, 37.144]], "species": ["Y", "Y", "Si", "Si", "Y", "Si", "Y", "Si", "Si", "Al", "Al", "Al", "Al", "Al", "N", "N", "N", "N", "N", "Al", "Al", "Al", "Al", "Al", "N", "N", "N", "N", "N", "Al", "Al", "Al", "Al", "Al", "N", "N", "N", "N", "N", "Al", "Al", "Al", "Al", "Al", "N", "N", "N", "N", "N", "Al", "Al", "Al", "Al", "Al", "N", "N", "N", "N", "N", "Al", "Al", "Al", "Al", "Al", "N", "N", "N", "N", "N", "Al", "Al", "Al", "Al", "Al", "N", "N", "N", "N", "N", "Al", "Al", "Al", "Al", "Al", "N", "N", "N", "N", "N", "Al", "Al", "Al", "Al", "Al", "N", "N", "N", "N", "N", "Y", "Y", "Si", "Si", "Y", "Y", "Y", "Y", "Si", "Si", "Y", "Y", "Si", "Si", "Y", "Y", "Si", "Si"], "cartesian_positions_angstrom": [[-4.103, 4.413, -15.129], [-0.99, 1.671, -15.095], [1.967, 2.089, -15.086], [-1.147, 4.781, -15.139], [0.74, 3.97, -13.098], [-2.037, 3.456, -13.016], [-2.304, 6.516, -13.057], [0.781, 0.92, -12.932], [-4.146, 4.339, -12.282], [-1.619, 2.701, -10.375], [0.037, 0.022, -10.327], [1.598, 2.626, -10.297], [0.02, 5.46, -10.248], [-3.166, 5.321, -10.159], [0.004, 3.589, -9.82], [3.122, 3.601, -9.722], [-1.592, 6.274, -9.685], [1.536, 0.899, -9.585], [-3.073, 3.556, -9.543], [0.002, 3.585, -7.822], [3.115, 3.592, -7.795], [-1.568, 6.278, -7.76], [1.542, 0.9, -7.717], [-3.092, 3.572, -7.693], [-0.016, 5.365, -7.186], [1.552, 2.713, -7.195], [-1.52, 2.682, -7.173], [4.646, 2.683, -7.167], [-3.109, 5.38, -7.149], [-3.106, 5.383, -5.257], [-1.538, 2.683, -5.272], [-0.006, 5.37, -5.274], [-0.007, -0.002, -5.267], [1.552, 2.701, -5.281], [1.549, 0.903, -4.688], [-3.104, 3.58, -4.693], [-1.55, 6.275, -4.678], [3.104, 3.585, -4.679], [0.002, 3.586, -4.677], [1.553, 0.897, -2.781], [-3.106, 3.586, -2.781], [-1.553, 6.276, -2.781], [3.106, 3.586, -2.781], [0.0, 3.586, -2.781], [-3.106, 5.38, -2.193], [-1.553, 2.69, -2.193], [0.0, 5.38, -2.193], [0.0, 0.0, -2.193], [1.553, 2.69, -2.193], [-3.106, 5.38, -0.294], [-1.553, 2.69, -0.294], [0.0, 5.38, -0.294], [0.0, 0.0, -0.294], [1.553, 2.69, -0.294], [1.553, 0.897, 0.294], [-3.106, 3.586, 0.294], [-1.553, 6.276, 0.294], [3.106, 3.586, 0.294], [0.0, 3.586, 0.294], [1.553, 0.897, 2.193], [-3.106, 3.586, 2.193], [-1.553, 6.276, 2.193], [3.106, 3.586, 2.193], [0.0, 3.586, 2.193], [-3.106, 5.38, 2.781], [-1.553, 2.69, 2.781], [0.0, 5.38, 2.781], [0.0, 0.0, 2.781], [1.553, 2.69, 2.781], [-3.104, 5.38, 4.685], [-1.553, 2.686, 4.682], [-0.001, 5.384, 4.682], [0.002, -0.004, 4.677], [1.55, 2.688, 4.69], [1.55, 0.889, 5.27], [-3.104, 3.586, 5.268], [-1.552, 6.278, 5.277], [3.112, 3.58, 5.263], [-0.007, 3.594, 5.264], [-0.02, 3.6, 7.164], [3.12, 3.568, 7.165], [-3.093, 3.585, 7.169], [-4.67, 6.262, 7.173], [-1.549, 6.285, 7.184], [1.537, 2.692, 7.692], [-1.552, 2.665, 7.747], [-3.102, 5.382, 7.753], [0.01, 5.399, 7.767], [-1.55, 8.059, 7.806], [1.474, 2.729, 9.55], [-3.123, 5.386, 9.646], [-1.551, 2.594, 9.655], [0.084, 5.436, 9.668], [-6.204, 5.366, 9.764], [-0.036, 3.615, 10.22], [1.557, 0.948, 10.252], [3.046, 3.496, 10.275], [-3.015, 3.611, 10.294], [-1.556, 6.235, 10.371], [-1.4, 4.44, 11.91], [2.406, 2.027, 12.07], [0.158, 2.679, 13.995], [-2.867, 5.477, 14.134], [-5.707, 5.094, 14.225], [-2.758, 2.412, 14.294], [-0.857, 4.682, 16.087], [2.237, 2.015, 16.081], [-3.804, 4.304, 16.168], [-0.687, 1.615, 16.081], [-5.74, 5.181, 18.077], [-2.617, 2.482, 18.063], [-2.786, 5.552, 18.099], [0.323, 2.861, 18.087], [-0.812, 4.724, 20.074], [2.292, 2.06, 20.043], [-3.744, 4.373, 20.054], [-0.648, 1.701, 20.056]]}}], "notes_on_the_results": {"notes": ["the search could add or remove atoms at the chemical potentials given, as if from a reservoir, and the interface energy includes what that gained; had the two crystals been their only source, with pure elements left over, the same cells would give 2.19 J/m², or less if those elements reacted in turn"]}, "run_times": ["structure search with the learned potential PET-MAD, 5 runs (117 to 190 atoms): 761 to 1,302 s each on 16 vCPUs (AMD EPYC).", "r²SCAN relaxation in our DFT code, 4 runs (117 to 190 atoms): 110 to 309 s each on 16 vCPUs (AMD EPYC, Intel Xeon).", "r²SCAN single point in our DFT code (190 atoms): 462 s on 16 vCPUs (AMD EPYC).", "r²SCAN single point in our DFT code, 3 runs (117 to 165 atoms): 76 to 201 s each on 16 vCPUs (AMD EPYC, Intel Xeon)."]}